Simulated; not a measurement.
{"material": "amorphous Ta₅₀Hf₂₄La₂₀W₆ oxide", "family": "optical oxide films and glasses", "design": {"base": "Ta", "second": "Hf", "second_percent": 24, "third": "La", "third_percent": 20, "fourth": "W", "fourth_percent": 6}, "nominal_atomic_percent": {"Hf": 7.48, "La": 6.23, "O": 68.85, "Ta": 15.58, "W": 1.87}, "method": "One cell of this glass, which learned potentials quenched from the melt and DFT then relaxed. One cell's values scatter about the glass's. Springs kept the hot anions from pairing. So fast a quench leaves more disorder than a real glass has, and the composition may really crystallise or unmix. VASP then calculated the cells in r²SCAN+rVV10 at one k-point, without spin. A cell counts as relaxed if no force is over 0.15 eV/Å. A learned potential proposes how the ions follow a strain or a field, and directions in which it slides are pinned. That can leave one cell's modulus a fifth too high. The moduli are Voigt's averages, an upper bound. Neighbours are counted within 1.32 times the cation's usual distance to its three nearest anions, and their means are over the cations. The mean bond length averages each kind of bond's median. The formation energy is from the elements' crystals and molecules, whose runs had their own cutoff and k-meshes, with no correction. The electrons' responses are plain r²SCAN's. The spectrum is of independent electrons on a finer mesh, with the empty bands raised by HSE06's shift. Tauc's line is fitted where α is 30,000 to 200,000 per cm, and no gap is given where it ends well below the cells' lowest transitions. The index is at 633 nm, from ε∞ in a finite field, with that spectrum's dispersion.", "check_against_measurements": {"summary": "Against measurements on dense films and bulk glasses of oxides and oxynitrides, this method's mean error, and its root-mean-square error in a change, were: density 1% low and 5% (45 cases); Young's modulus 18% low and 21% (29 cases); index 1% high and 3% (34 cases); dielectric constant κ 3% low and 37% (76 cases); Tauc gap 13% low and 23% (31 cases, and 1 with no value). Over amorphous materials of all sorts, they were 1% high and 2% for 50 bond lengths, and 1% high and 13% for 53 coordination numbers. No formation energy or thermal conductivity was compared.", "properties": {"density": {"bar": "met", "least_change_taken_as_resolved": "12%"}, "Young's modulus": {"bar": "missed, with an error in a change of 21% (23% among films), against a bar of 11% and 64% for predicting no change", "least_change_taken_as_resolved": "26%"}, "refractive index": {"bar": "missed, with an error in a change of 4.1% among films, against a bar of 3.5% and 19% for predicting no change", "least_change_taken_as_resolved": "7%"}, "dielectric constant κ": {"bar": "missed, with an error in a change of 37% (45% among films), against a bar of 15% and 90% for predicting no change", "least_change_taken_as_resolved": "57%"}, "Tauc gap": {"bar": "missed, with an error in a change of 23%, against a bar of 9% and 39% for predicting no change", "least_change_taken_as_resolved": "26%"}, "mean bond length": {"bar": "missed, with an error in a change of 2.7% among films, against a bar of 2% and 22% for predicting no change", "least_change_taken_as_resolved": "4%"}, "mean coordination number": {"bar": "missed, with an error in a change of 13% (15% among films), against a bar of 10% and 69% for predicting no change", "least_change_taken_as_resolved": "17%"}}}, "atoms_in_the_cell": {"Hf": 7, "La": 7, "O": 68, "Ta": 15, "W": 2}, "density_g_per_cm3": 7.71, "youngs_modulus_gpa": 75.688, "mean_coordination": 6.065, "mean_bond_length_angstrom": 2.141, "formation_energy_ev_per_atom": -3.31, "static_dielectric_constant": 18.444, "refractive_index": 2.07, "tauc_gap_ev": 4.824, "bulk_modulus_gpa": 62.223, "shear_modulus_gpa": 29.172, "electronic_dielectric_constant": 4.134, "hse06_gap_between_levels_at_gamma_ev": 4.63, "failures": [], "structure_from_the_learned_potential": {"cubic_cell_side_angstrom": 11.186, "positions_angstrom": {"Hf": [[6.735, 10.018, 7.334], [3.728, 0.229, 2.16], [0.951, 6.59, 6.195], [10.184, 3.485, 9.773], [7.437, 10.776, 1.016], [3.426, 8.99, 7.687], [1.538, 2.855, 7.01]], "La": [[7.254, 5.711, 3.863], [9.2, 2.207, 6.523], [10.83, 8.219, 2.867], [1.868, 1.74, 10.526], [0.156, 10.219, 7.509], [3.826, 7.774, 3.116], [8.941, 2.684, 1.654]], "O": [[10.613, 7.894, 0.525], [8.258, 7.266, 10.618], [0.197, 1.257, 6.891], [3.771, 10.025, 3.767], [5.849, 0.03, 2.336], [8.888, 7.813, 4.117], [11.052, 8.324, 5.846], [4.198, 8.373, 9.548], [0.175, 10.266, 3.945], [6.032, 10.875, 9.236], [3.655, 9.629, 1.023], [0.304, 10.869, 9.928], [10.527, 5.648, 9.851], [0.043, 6.004, 4.462], [10.791, 10.477, 1.423], [7.47, 6.913, 6.135], [3.814, 5.466, 1.878], [4.512, 7.192, 7.278], [7.656, 0.594, 7.5], [4.098, 2.362, 2.16], [1.855, 0.566, 1.369], [1.642, 8.082, 7.952], [1.79, 6.482, 10.81], [4.19, 0.72, 0.04], [6.198, 4.104, 2.126], [4.896, 5.885, 4.519], [9.299, 4.234, 3.4], [11.003, 5.411, 1.415], [2.27, 10.124, 6.344], [2.689, 7.22, 5.443], [4.806, 10.171, 6.601], [9.104, 1.865, 9.145], [3.232, 2.834, 8.596], [2.289, 0.772, 3.794], [5.758, 6.768, 11.058], [6.096, 7.467, 2.585], [5.083, 3.619, 10.829], [3.133, 10.509, 9.103], [10.712, 8.489, 9.299], [10.828, 2.056, 3.19], [6.34, 2.642, 8.781], [2.535, 3.86, 0.443], [8.78, 9.497, 6.924], [5.104, 0.958, 4.611], [10.795, 2.468, 0.191], [8.328, 9.081, 1.571], [0.029, 3.515, 5.649], [7.632, 1.893, 4.692], [7.768, 4.285, 5.877], [1.788, 7.078, 2.345], [6.13, 9.398, 0.241], [7.335, 1.442, 0.113], [2.344, 4.714, 6.084], [4.167, 5.543, 9.212], [2.921, 1.633, 6.227], [9.792, 6.429, 6.973], [8.319, 6.367, 1.817], [1.519, 4.208, 2.931], [0.694, 3.015, 8.845], [1.029, 5.696, 7.993], [6.627, 8.334, 8.406], [9.256, 4.068, 7.99], [8.222, 0.491, 2.673], [6.73, 5.485, 8.58], [8.688, 10.537, 10.469], [8.793, 4.35, 11.139], [7.064, 10.299, 5.09], [4.923, 4.319, 6.934]], "Ta": [[10.351, 9.747, 10.858], [3.975, 5.744, 6.087], [7.044, 7.739, 0.984], [9.484, 6.132, 0.292], [7.345, 1.214, 9.376], [0.58, 0.465, 2.824], [0.725, 6.927, 9.366], [8.117, 5.385, 7.277], [4.76, 3.816, 8.788], [3.427, 0.068, 5.339], [4.414, 10.185, 10.526], [1.765, 5.397, 1.348], [11.109, 4.195, 3.908], [5.544, 6.97, 9.206], [9.139, 7.952, 5.939]], "W": [[6.793, 0.488, 4.024], [4.597, 3.868, 1.349]]}}, "structure_relaxed_by_dft": {"cubic_cell_side_angstrom": 11.124, "positions_angstrom": {"Hf": [[6.691, 9.952, 7.265], [3.691, 0.238, 2.152], [0.952, 6.548, 6.174], [10.106, 3.402, 9.763], [7.394, 10.729, 0.97], [3.382, 8.917, 7.617], [1.514, 2.902, 6.992]], "La": [[7.235, 5.722, 3.87], [9.143, 2.225, 6.45], [10.816, 8.199, 2.889], [1.859, 1.663, 10.432], [0.13, 10.18, 7.497], [3.819, 7.748, 3.079], [8.793, 2.711, 1.723]], "O": [[10.587, 7.789, 0.525], [8.228, 7.183, 10.522], [0.191, 1.29, 6.859], [3.687, 9.974, 3.751], [5.815, 11.12, 2.318], [8.846, 7.786, 4.076], [11.007, 8.3, 5.789], [4.167, 8.328, 9.486], [0.095, 10.293, 3.955], [5.972, 10.802, 9.167], [3.624, 9.563, 1.018], [0.263, 10.78, 9.889], [10.5, 5.55, 9.827], [0.054, 6.02, 4.422], [10.736, 10.411, 1.41], [7.437, 6.901, 6.125], [3.824, 5.441, 1.851], [4.519, 7.15, 7.239], [7.578, 0.596, 7.403], [4.111, 2.335, 2.181], [1.835, 0.563, 1.361], [1.609, 7.998, 7.898], [1.813, 6.417, 10.759], [4.173, 0.728, 0.046], [6.227, 4.072, 2.122], [4.878, 5.866, 4.442], [9.207, 4.271, 3.424], [10.946, 5.285, 1.464], [2.223, 10.086, 6.327], [2.7, 7.237, 5.448], [4.752, 10.107, 6.562], [9.086, 1.807, 9.02], [3.221, 2.818, 8.527], [2.238, 0.797, 3.776], [5.717, 6.715, 11.021], [6.102, 7.524, 2.588], [5.078, 3.588, 10.761], [3.058, 10.447, 9.052], [10.626, 8.404, 9.25], [10.748, 2.131, 3.209], [6.332, 2.624, 8.716], [2.546, 3.789, 0.477], [8.764, 9.472, 6.917], [5.061, 0.942, 4.577], [10.676, 2.377, 0.241], [8.383, 9.042, 1.403], [0.011, 3.575, 5.644], [7.588, 1.883, 4.607], [7.732, 4.271, 5.858], [1.779, 7.045, 2.332], [6.09, 9.343, 0.237], [7.292, 1.454, 0.101], [2.333, 4.714, 6.009], [4.121, 5.518, 9.15], [2.882, 1.673, 6.182], [9.768, 6.416, 6.955], [8.274, 6.343, 1.811], [1.585, 4.208, 2.979], [0.693, 2.99, 8.842], [1.046, 5.597, 7.953], [6.612, 8.284, 8.373], [9.22, 4.053, 7.97], [8.19, 0.428, 2.646], [6.689, 5.425, 8.577], [8.603, 10.512, 10.329], [8.719, 4.297, 11.089], [7.023, 10.185, 5.057], [4.924, 4.304, 6.869]], "Ta": [[10.23, 9.647, 10.814], [3.97, 5.723, 6.02], [7.014, 7.695, 0.954], [9.445, 6.07, 0.309], [7.322, 1.177, 9.299], [0.532, 0.514, 2.799], [0.724, 6.847, 9.327], [8.086, 5.365, 7.266], [4.755, 3.798, 8.729], [3.378, 0.096, 5.319], [4.371, 10.124, 10.451], [1.779, 5.336, 1.359], [11.051, 4.197, 3.868], [5.516, 6.925, 9.15], [9.106, 7.936, 5.905]], "W": [[6.744, 0.452, 3.987], [4.61, 3.836, 1.349]]}}, "run_times": ["melt and quench on the learned potential PET-MAD-S 1.6 (with VASP's single points, to correct its pressure), 6 runs (99 to 103 atoms): 8,331 to 12,236 s each on 4 vCPUs (AMD EPYC, Intel Xeon).", "r²SCAN+rVV10 relaxation in VASP, 6 runs (99 to 103 atoms): 884 to 3,566 s each on 16 vCPUs (AMD EPYC, Intel Xeon).", "r²SCAN response to a field in VASP, 4 runs (99 to 103 atoms): 3,490 to 5,234 s each on 16 vCPUs (AMD EPYC).", "r²SCAN+rVV10 force constants in VASP, 4 runs (99 to 103 atoms): 1,053 to 2,191 s each on 16 vCPUs (AMD EPYC).", "r²SCAN+rVV10 elastic constants in VASP, 6 runs (99 to 103 atoms): 1,412 to 3,315 s each on 16 vCPUs (AMD EPYC).", "HSE06 levels in VASP, 4 runs (99 to 103 atoms): 415 to 577 s each on 16 vCPUs (AMD EPYC, Intel Xeon).", "r²SCAN optical spectrum in VASP, 4 runs (99 to 103 atoms): 941 to 1,799 s each on 16 vCPUs (AMD EPYC, Intel Xeon)."]}